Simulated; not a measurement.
{"formula": "CaFeSi2O6", "space_group": "P-1", "property": "band gap", "method": {"name": "HSE06, without phonons or spin–orbit coupling", "program": "dft", "known_error": "In our tests on 44 magnetic insulators of 3d metals, HSE06 missed the measured gap, mostly an edge of absorption, by 0.7 eV on average, and was usually too wide."}, "notes": ["The least direct gap is taken within one spin.", "Excitations within a partly filled d shell can absorb light far below this gap.", "Coordinates of k are in the reciprocal axes of the conventional cell.", "The remaining notes are on the crystal's structure and ground state.", "r²SCAN+U can choose the wrong magnetic order, or give one to a crystal that really has none."], "caution": "The crystal's structure or ground state is in some doubt; see the notes after the results.", "structure": {"cell": {"a": 7.102, "b": 7.669, "c": 7.722, "alpha": 78.8, "beta": 63.49, "gamma": 75.67}, "sites": [["Ca", "1a", 0, 0, 0], ["Ca", "2i", 0.0664, 0.306, 0.2536], ["Fe", "1d", 0.5, 0, 0], ["Fe", "2i", 0.4425, 0.7116, 0.755], ["Si", "2i", 0.1964, 0.6765, 0.2351], ["Si", "2i", 0.2532, 0.3287, 0.7737], ["Si", "2i", 0.3094, 0.8939, 0.4541], ["O", "2i", 0.047, 0.3252, 0.7317], ["O", "2i", 0.1606, 0.7775, 0.4207], ["O", "2i", 0.2011, 0.9055, 0.6859], ["O", "2i", 0.2343, 0.5323, 0.8047], ["O", "2i", 0.2411, 0.1849, 0.961], ["O", "2i", 0.3045, 0.4687, 0.2479], ["O", "2i", 0.3051, 0.8038, 0.0389], ["O", "2i", 0.342, 0.0716, 0.3028], ["O", "2i", 0.4636, 0.2507, 0.583]], "relaxed_in": "r²SCAN+U (U = 2.5 eV on Fe)", "starting_structure": "a calculated one from the Open Quantum Materials Database"}, "values": {"band_gap_eV": 3.63, "gap_type": "between opposite spins", "valence_top_at": "zone-boundary point k = (0, 0.5, 0)", "conduction_bottom_at": "Γ", "least_direct_gap_eV": 3.77, "least_direct_gap_at": "Γ", "sizes_of_the_largest_moments_within_atomic_spheres_μB": {"Fe": 3.52}}, "ground_state": {"method": "r²SCAN+U", "program": "dft", "energy_above_hull_meV_per_atom": 8, "band_gap_eV": 3.06, "magnetic_order": "ferromagnetic", "kind_of_order_is_decided_in_this_method": false}, "notes_on_the_results": {"notes": ["The valence top is in the minority spin, and the conduction bottom in the other.", "The remaining notes are on the crystal's structure and ground state.", "The crystal lies 8 meV per atom above another structure of this formula, a measured one (COD 9010072) in space group C2/c.", "The magnetic order is undecided, since the lowest states are too close to rank with confidence.", "The gap depends on the order: in r²SCAN+U and on the same k-points, another state, with opposed spins and no net moment, has a gap that is 0.08 eV wider."]}, "run_times": {"this_property": ["HSE06 single point with band energies (30 atoms, 18 k-points, bands at 6 k-points, spin-polarised): 1.8 min on 16 vCPUs (AMD EPYC)."]}}